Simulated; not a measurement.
{"formula": "MnSnGeO6", "space_group": "P4_2nm", "property": "Bader charges", "method": {"name": "r²SCAN+U (U = 1.7 eV on Mn), with Bader's analysis of the density", "program": "our DFT code", "known_error": "In our tests on over 100 crystals, our DFT code's and VASP's mean charges of an element differed by 0.01 e in the median, and by about 0.3 e at most, in perchlorates, where our DFT code's match a calculation with all the electrons."}, "notes": ["A Bader charge is not an oxidation state: in a salt it's usually smaller, and in an alloy it also counts how the atoms share the space.", "Our own script averages the atoms' charges, and gives any maximum of the density on a bond between two like atoms of a non-metal or metalloid to those atoms.", "The values leave out spin–orbit coupling.", "The remaining notes are on the crystal's structure and ground state.", "In our tests on oxides, the gap in r²SCAN with a U missed measured ones by 0.5 eV on average, and was about as often too wide as too narrow.", "r²SCAN+U can choose the wrong magnetic order, or give one to a crystal that really has none."], "structure": {"cell": {"a": 4.526, "c": 8.97}, "sites": [["Mn", "2a", 0, 0, 0], ["Sn", "2a", 0, 0, 0.3329], ["Ge", "2a", 0, 0, 0.6657], ["O", "4c", 0.1815, 0.1815, 0.8316], ["O", "4c", 0.2003, 0.2003, 0.5096], ["O", "4c", 0.2014, 0.2014, 0.1571]], "relaxed_in": "r²SCAN+U (U = 1.7 eV on Mn)", "starting_structure": "a calculated one from the Alexandria database"}, "values": {"mean_charges_e": {"Mn": 2.07, "Sn": 2.63, "Ge": 2.57, "O": -1.21}, "mean_basin_volumes_Å3": {"Mn": 6.8, "Sn": 9.5, "Ge": 6.1, "O": 11.6}}, "ground_state": {"method": "r²SCAN+U", "program": "our DFT code", "energy_above_hull_meV_per_atom": 42, "magnetic_order": "ferromagnetic"}, "run_times": {"this_property": ["Our DFT code, r²SCAN+U single point with Bader charges (18 atoms, 192 k-points, spin-polarised): 78 s on 4 vCPUs (AMD EPYC)."]}}